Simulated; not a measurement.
{"formula": "Sr2InGe", "space_group": "P2_1/m", "property": "orbital make-up of the electronic states", "method": {"name": "r²SCAN, with Löwdin's projections of the states", "program": "our DFT code", "known_error": "In our tests on 61 crystals, our DFT code and VASP agreed within 0.05 eV on a centre and 1 point on a share nine times in ten, but another choice of orbitals often changes a share by 10 to 60% of itself, and typically moves a centre by 0.1 eV, or by 0.3 for an early metal's d and 0.7 for a metal's p."}, "notes": ["Our DFT code projects the states on free atoms' orbitals, made orthogonal by Löwdin's method, and our own script averages over energy, so counts and shares are approximate.", "A shell's centre is the mean energy of the middle 80% of its filled states, over all its element's atoms, and its marks are the means around their 10% and 90% points. Its count includes its share of the bonds, so a formally empty shell has one too.", "Energies are from the Fermi level, and states are counted down to −17 eV. A shell may have gaps between its marks, so its centre is a mean and needn't be a level. Weight in a distant band can pull a mark far out, and the centre too.", "Densities of states are of both spins, and are converged to about 5%, except beside narrow peaks and in dips. Those at the Fermi level are averaged over about 0.1 eV, so beside a steep edge they take in its tail.", "The rest of the states lies in shells that aren't named, such as most elements' outer s, or in no orbital, as between the atoms. Most metals' empty p shells aren't projected on, so their neighbours' counts and shares take in part of that weight.", "The empty d shell of Sr is projected on for the shares, and not for the counts.", "The d shell of Sr is wide enough to take in part of the neighbours' states, so its weight at the Fermi level can be too high.", "These states are calculated without spin–orbit coupling, which would split In 5p."], "structure": {"cell": {"a": 6.501, "b": 4.459, "c": 9.428, "beta": 107.62}, "sites": [["Sr", "2e", 0.1958, 0.25, 0.4217], ["Sr", "2e", 0.7207, 0.25, 0.9384], ["In", "2e", 0.6385, 0.25, 0.2844], ["Ge", "2e", 0.148, 0.25, 0.7859]], "relaxed_in": "r²SCAN", "starting_structure": "a calculated one from the Alexandria database"}, "values": {"filled_shells": {"In 5s": {"electrons_per_atom": 1.5, "centre_eV": -5.01, "lower_mark_eV": -8.0, "upper_mark_eV": -2.2}, "In 5p": {"electrons_per_atom": 2.8, "centre_eV": -1.31, "lower_mark_eV": -5.4, "upper_mark_eV": -0.1}, "Ge 4s": {"electrons_per_atom": 1.6, "centre_eV": -7.83, "lower_mark_eV": -8.7, "upper_mark_eV": -4.3}, "Ge 4p": {"electrons_per_atom": 3.6, "centre_eV": -1.56, "lower_mark_eV": -4.2, "upper_mark_eV": -0.6}}, "states_at_the_fermi_level_per_eV_per_atom": 0.5, "mean_states_per_eV_per_atom_in_ranges_from_the_fermi_level": {"−1.5 to 0 eV": 0.73, "−0.3 to 0 eV": 0.82, "0 to 0.3 eV": 0.31, "0 to 1.5 eV": 0.45}, "shares_at_the_fermi_level_percent": {"Sr 4d": 43, "In 5p": 39, "Ge 4p": 13, "In 5s": 1, "the rest": 4}, "states_at_the_fermi_level_per_eV_per_atom_of_its_element": {"Sr 4d": 0.43, "In 5s": 0.011, "In 5p": 0.77, "Ge 4s": 0.007, "Ge 4p": 0.26}}, "ground_state": {"method": "r²SCAN", "program": "our DFT code", "energy_above_hull_meV_per_atom": 15, "magnetic_order": "none"}, "notes_on_the_results": {"notes": ["Within 1.5 eV of the Fermi level the density of states, per eV and atom and averaged over about 0.1 eV, is highest (1.12) at −0.95 eV. It stays above half of that from −1.78 to −0.58 eV, which reaches beyond those 1.5 eV. Within 1.5 eV of the Fermi level it is lowest (0.22) at +0.35 eV."]}, "run_times": {"this_property": ["Our DFT code, r²SCAN single point with density of states, 2 runs (8 atoms, 192 k-points, 1,320-point k-mesh for the density of states): 38 to 40 s each on 16 vCPUs (AMD EPYC).", "Of these, the runs added for the analysis of the shells (methods run: r²SCAN) used 10 vCPU-minutes.", "Of these, the runs added for the analysis of the Fermi level (methods run: r²SCAN) used 11 vCPU-minutes.", "A calculation may also rest on runs that weren't added for it."]}}